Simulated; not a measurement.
{"formula": "HfRu", "space_group": "Pm-3m", "property": "relaxed structure and ground state", "method": {"name": "revPBE+D3", "program": "dft", "in_general": "The crystal is relaxed with density functional theory in a plane-wave PAW code, using revPBE+D3, with spin. That is revPBE, a GGA functional, with the D3(BJ) correction for dispersion forces. DFT starts from a learned potential's guess (PET-MAD or PET-OMat) where that lies near the starting structure, and from the starting structure too where the guess goes far. A few collinear magnetic orders are tried wherever a moment survives, and the relaxation keeps the starting symmetry unless such an order lowers it. All this is at 0 K, for perfectly ordered crystals, without zero-point energy, spin–orbit coupling or a Hubbard U."}, "structure": {"cell": {"a": 3.209}, "sites": [["Hf", "1a", 0, 0, 0], ["Ru", "1b", 0.5, 0.5, 0.5]], "relaxed_in": "revPBE+D3", "starting_structure": "a measured one from the Crystallography Open Database", "before_relaxation": {"space_group": "Pm-3m", "cell": {"a": 3.233}, "sites": [["Hf", "1a", 0, 0, 0], ["Ru", "1b", 0.5, 0.5, 0.5]]}}, "values": {"volume_Å3_per_atom": 16.52, "density_g_per_cm3": 14.05, "formation_energy_eV_per_atom": -0.774, "band_gap_eV": 0.0, "magnetic_order": "none"}, "measured": ["Measured at an unlisted temperature: a = 3.233 Å (Moscow university chemistry bulletin 27, 96, 1972; COD 1538250). The relaxed volume is 2.2% smaller."], "notes_on_the_results": {"notes": ["Relaxed HfRu: space group Pm-3m, 2 atoms in the primitive cell, 16.52 Å³ per atom, 14.05 g/cm³", "Neighbours: Hf has 8 Ru at 2.78 Å and 6 Hf at 3.21 Å. Ru has 8 Hf at 2.78 Å and 6 Ru at 3.21 Å.", "Formation energy: −0.774 eV per atom, from hcp Hf (space group P6_3/mmc) and hcp Ru (space group P6_3/mmc).", "Magnetism: no moments. No lower state came from starting with parallel spins.", "Band gap (revPBE+D3): none, so it is a metal. Its electrons could fill whole bands, but these overlap the next by at least 1.72 eV. The density of states at the Fermi level, averaged over about 0.1 eV, is 0.20 per eV per atom."]}, "run_times": {"this_calculation": ["revPBE+D3 single point, 4 runs (2 atoms): from 4 s (256 k-points, spin-polarised) to 4 s (1,458 k-points, spin-polarised, light settings) on 4 vCPUs, summing to 16 s.", "revPBE+D3 relaxation, 2 runs (2 atoms): 7 s (2,916 k-points, 5 steps) and 7 s (6,912 k-points, 4 steps) on 4 vCPUs (AMD EPYC).", "revPBE+D3 single point with band energies (2 atoms, 1,372 k-points, bands at 231 k-points): 4 s on 4 vCPUs (AMD EPYC).", "s-dftd3, D3 dispersion energies at several volumes (2 atoms): 1 s on 4 vCPUs (Intel Xeon).", "Together these used 2.3 vCPU-minutes."]}}